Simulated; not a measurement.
{"formula": "Rb2SrInSb2", "space_group": "Ibam", "property": "electric field gradients and quadrupole couplings", "method": {"name": "r²SCAN+rVV10", "program": "dft", "known_error": "In our tests on 74 crystals, 83 quadrupole couplings of various elements lay typically 10% from the measured ones, and within 25% four times in five, though small ones can be far off."}, "notes": ["The gradients are for atoms at rest. Vzz is the tensor's principal value of largest size. A coupling is the size of eQVzz/h, for the isotope's tabulated quadrupole moment Q (Stone, IAEA, INDC(NDS)-0833, 2021).", "Spin–orbit coupling is left out, which can move the gradients at and beside In and Sb. In our tests it moved some heavy elements' by next to nothing, and Bi's in Bi₂Se₃ by over half."], "caution": "Some of these results are doubtful; see the notes after them.", "structure": {"cell": {"a": 7.384, "b": 17.042, "c": 7.652}, "sites": [["Rb", "8j", 0.2329, 0.3211, 0], ["Sr", "4a", 0, 0, 0.25], ["In", "4b", 0.5, 0, 0.25], ["Sb", "8j", 0.2323, 0.6034, 0]], "relaxed_in": "r²SCAN+rVV10", "starting_structure": "a calculated one from the Alexandria database"}, "values": {"sites": {"Rb": {"Vzz_1e21_V_per_m2": -2.47, "asymmetry": 0.92, "isotope": "87Rb", "quadrupole_coupling_size_MHz": 7.96, "highest_NQR_line_MHz": 4.51}, "Sr": {"Vzz_1e21_V_per_m2": 2.69, "asymmetry": 0.06, "isotope": "87Sr", "quadrupole_coupling_size_MHz": 19.8, "highest_NQR_line_MHz": 3.3}, "In": {"Vzz_1e21_V_per_m2": -3.14, "asymmetry": 0.02, "isotope": "115In", "quadrupole_coupling_size_MHz": 58.6, "highest_NQR_line_MHz": 9.77}, "Sb": {"Vzz_1e21_V_per_m2": -23.0, "asymmetry": 0.95, "Vzz_axis": "at 89° to its shortest bond (to In)", "isotope": "121Sb", "quadrupole_coupling_size_MHz": 302, "highest_NQR_line_MHz": 80.4}}}, "ground_state": {"method": "r²SCAN+rVV10", "program": "dft", "energy_above_hull_meV_per_atom": 90, "magnetic_order": "none"}, "notes_on_the_results": {"notes": ["By Löwdin's projections, Sb's p orbital along the axis of Vzz holds 1.52 electrons, and the two across it 1.25 each on average. These counts move charge from anions to cations, so they compare only between sites with like neighbours, and to about 0.03 electron. In our tests such counts followed large changes of a gradient, but not always those of about 10%.", "At Rb, Sr and In, a coarser mesh of k-points may change the gradient by up to a quarter, or by 0.04 × 10²¹ V/m² where it is small.", "Where the asymmetry is near 1, Vzz's sign and axis say little."]}, "run_times": {"this_property": ["r²SCAN+rVV10 single point with electric field gradients, 2 runs (12 atoms): 14 s (200 k-points) and 35 s (432 k-points) on 16 vCPUs (Intel Xeon).", "r²SCAN+rVV10 single point (12 atoms, 200 k-points): 28 s on 16 vCPUs (Intel Xeon).", "Together these used 21 vCPU-minutes."]}}